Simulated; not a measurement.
{"formula": "KCrVBr6", "space_group": "P-31c", "property": "effective masses", "method": {"name": "r²SCAN+U+rVV10 without spin–orbit coupling or phonons, as the bare bands' conductivity masses, averaged over each edge's carriers at 300 K", "program": "The DFT code and BoltzTraP2 26.3.1"}, "notes": ["A carrier's mass is the harmonic mean over directions.", "The distance to the next band is the least at one k-point, among the states within 0.1 eV of the edge.", "A density-of-states mass is that of one band with both spins which would hold as many carriers.", "The moments are held in their order, which a real crystal may have lost at 300 K. Another order, even of nearly the same energy, can halve or double a heavy mass.", "Values are capped at 50 mₑ. A heavier mass is only rough, and the interpolation's noise can make it far too light.", "These masses can depend strongly on the U, and with the same U two codes differed by a quarter in one of our tests. Real carriers in such a crystal may hop as small polarons, which are left out.", "The remaining notes are on the crystal's structure and ground state.", "In our tests on five chlorides and bromides, the gap in r²SCAN with a U was up to 1.5 eV too narrow.", "r²SCAN+U+rVV10 can choose the wrong magnetic order, or give one to a crystal that really has none."], "caution": "Some of these results are doubtful; see the notes after them.", "structure": {"cell": {"a": 6.652, "c": 14.245}, "sites": [["K", "2b", 0, 0, 0], ["Cr", "2c", "1/3", "2/3", 0.25], ["V", "2d", "2/3", "1/3", 0.25], ["Br", "12i", 0.0115, 0.3696, 0.1474]], "relaxed_in": "r²SCAN+U+rVV10 (U = 1 eV on Cr and 1 eV on V)", "starting_structure": "a calculated one from the Alexandria database"}, "values": {"electron_mass_mₑ": 14, "electron_masses_by_direction_mₑ": {"in the ab plane": 15, "along c": 14}, "electron_density_of_states_mass_mₑ": 9.4, "effective_density_of_conduction_states_at_300_K_per_cm3": 7.2e+20, "conduction_bottom_at": "M", "distance_to_the_next_conduction_band_of_its_spin_eV": 0.0, "distance_to_the_conduction_bottom_of_the_other_spin_eV": 1.64, "hole_mass_mₑ": 33, "hole_masses_by_direction_mₑ": {"in the ab plane": 26, "along c": "over 50"}, "hole_density_of_states_mass_mₑ": 15, "effective_density_of_valence_states_at_300_K_per_cm3": 1.4e+21, "valence_top_at": "M", "distance_to_the_next_valence_band_of_its_spin_eV": 0.0, "distance_to_the_valence_top_of_the_other_spin_eV": 1.54}, "ground_state": {"method": "r²SCAN+U+rVV10", "program": "dft", "energy_above_hull_meV_per_atom": 28, "magnetic_order": "ferromagnetic", "kind_of_order_is_decided_in_this_method": false}, "notes_on_the_results": {"notes": ["Holes, whose edge lies at M: 25.9 mₑ in the ab plane and 74 along c, with a harmonic mean of 33.0. Their density-of-states mass, that of one band with both spins which would hold as many carriers as all their valleys do, is 14.7 mₑ. At the edge's own wavevector, the next band of its spin lies 0.02 eV lower. Among the states within 0.1 eV of the edge, that vertical distance falls to zero. The other spin's edge lies about 1.54 eV lower.", "The gap of these bands, 0.94 eV, is well under HSE06's, 1.82, but HSE06 can overstate the gaps of such compounds, so either may be the nearer.", "The remaining notes are on the crystal's structure and ground state.", "The magnetic order is undecided, since the lowest states are too close to rank with confidence."], "on_the_method": {"known_error": "We have no test on magnets or on bands as narrow as its electrons' and holes', whose masses depend strongly on the functional and the U, and whose real carriers often hop as small polarons."}}, "run_times": {"this_property": ["r²SCAN+U+rVV10 single point with band energies, 6 runs (18 atoms, 75 k-points, spin-polarised): from 22 s (bands at 1 k-point) to 2.5 min (bands at 320 k-points) on 16 vCPUs, summing to 5.8 min.", "BoltzTraP2, band interpolation and Boltzmann transport (18 atoms, 10 bands, 68 irreducible k-points): 5 s on 4 vCPUs (Intel Xeon).", "Together these used 93 vCPU-minutes."]}}